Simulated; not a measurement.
{"series": "AlHF*, on the clean faces of conductors", "what_changes": "the face", "about": "These values are gathered from the members' own records, and the series may have further members that aren't given here. A pair of members is compared in the methods that have both. The methods disagree on it if two put it in opposite orders, each by more than any stated margin, and it's otherwise too close to tell if one is within that margin. Signs are counted likewise. A percentage is null where the mean size is within the margin. Agreement between methods doesn't show that they're right.", "quantities": [{"quantity": "the energy of Al(solid) + HF(g) → AlHF*, in eV", "methods_and_checks": ["Plane-wave PAW DFT. rev-vdW-DF2 made the structures and vibrations, from starts that learned potentials proposed, and r²SCAN+rVV10, optB88-vdW and RPBE are single points on those structures. optB88-vdW is close kin to rev-vdW-DF2, so their agreement shows little, and RPBE has no dispersion, so it binds large fragments too weakly. A star marks what is adsorbed. Each fragment is alone in its cell on a clean face, where a film that grows is crowded and rough. Energies are electronic, with no zero-point energy unless they say so. Against 9 binding energies of H, O and small molecules on Ru, Rh and Ir, derived from measurements, the mean absolute error was 0.33 eV (29% of the mean size) in rev-vdW-DF2, 0.49 (43%) in r²SCAN+rVV10, 0.33 (29%) in optB88-vdW and 0.29 (25%) in RPBE. In rev-vdW-DF2, all of them were too strong. RPBE's error is mostly that of NH₃ and two alkanes, which it binds too weakly or not at all. In rev-vdW-DF2, 7 differences between them of over 0.2 eV (0.61 on average) were 25% off, and 100% had the right sign. So rev-vdW-DF2 missed our pass mark (0.2 eV and 25%, with differences under 50% off and 85% right in sign). Trends between faces are barely tested. No measured case had a halogen, a precursor or a large ligand, or was on Mo or a compound. In all 26 whole reactions that were checked against tabulated enthalpies (of metal halides, carbonyls and RuO₄), all four methods put the way from the gaseous precursor to the film too far uphill, by a mean 1.6 to 1.9 eV a molecule (47% to 57% of the mean size). Their spread doesn't show this error, and how it's shared among the steps is unknown."], "members": [{"member": "Al₃Ta(110)", "rev-vdW-DF2": -1.87, "r²SCAN+rVV10": -1.98, "optB88-vdW": -2.03, "RPBE": -1.48}, {"member": "Al₃Ti(110)", "rev-vdW-DF2": -2.09, "r²SCAN+rVV10": -2.21, "optB88-vdW": -2.26, "RPBE": -1.71}, {"member": "CoAl(110)", "rev-vdW-DF2": -3.35, "r²SCAN+rVV10": -3.65, "optB88-vdW": -3.43, "RPBE": -2.94}, {"member": "D0₂₃-ZrAl₃(110)", "rev-vdW-DF2": -2.08, "r²SCAN+rVV10": -2.16, "optB88-vdW": -2.25, "RPBE": -1.72}, {"member": "Ir(111)", "note": "It is 1.43 eV higher in rev-vdW-DF2 in the lowest pose found with no bond past the usual limit.", "rev-vdW-DF2": -3.92, "r²SCAN+rVV10": -4.3, "optB88-vdW": -4.03, "RPBE": -3.42}, {"member": "IrAl(110)", "note": "It is 0.62 eV higher in rev-vdW-DF2 in the lowest pose found with no bond past the usual limit.", "rev-vdW-DF2": -3.6, "r²SCAN+rVV10": -3.96, "optB88-vdW": -3.67, "RPBE": -3.23}, {"member": "Mo(110)", "note": "In DFT 2 of its 3 starts didn't stay whole, and the lowest of those became AlF* + H*, so this minimum may be a high and short-lived one, whose energy is no guide to how strongly the face binds it.", "rev-vdW-DF2": -2.85, "r²SCAN+rVV10": -3.01, "optB88-vdW": -3.0, "RPBE": -2.5}, {"member": "NiAl(100)", "rev-vdW-DF2": -2.63, "r²SCAN+rVV10": -2.77, "optB88-vdW": -2.82, "RPBE": -2.36}, {"member": "NiAl(110)", "rev-vdW-DF2": -2.24, "r²SCAN+rVV10": -2.5, "optB88-vdW": -2.35, "RPBE": -1.88}, {"member": "Ni₂Al₃(10-11)", "rev-vdW-DF2": -2.2, "r²SCAN+rVV10": -2.27, "optB88-vdW": -2.4, "RPBE": -2.0}, {"member": "Pt(111)", "note": "In DFT 3 of its 4 starts didn't stay whole, and the lowest of those became AlF* + H*, so this minimum may be a high and short-lived one, whose energy is no guide to how strongly the face binds it.", "rev-vdW-DF2": -2.68, "r²SCAN+rVV10": -2.88, "optB88-vdW": -2.92, "RPBE": -2.19}, {"member": "Rh(111)", "note": "It is 1.21 eV higher in rev-vdW-DF2 in the lowest pose found with no bond past the usual limit.", "rev-vdW-DF2": -3.56, "r²SCAN+rVV10": -3.84, "optB88-vdW": -3.68, "RPBE": -3.04}, {"member": "RhAl(110)", "note": "It is 0.53 eV higher in rev-vdW-DF2 in the lowest pose found with no bond past the usual limit.", "rev-vdW-DF2": -3.18, "r²SCAN+rVV10": -3.45, "optB88-vdW": -3.26, "RPBE": -2.78}, {"member": "Ru(0001)", "rev-vdW-DF2": -3.39, "r²SCAN+rVV10": -3.64, "optB88-vdW": -3.49, "RPBE": -2.9}, {"member": "RuAl(100)", "rev-vdW-DF2": -2.1, "r²SCAN+rVV10": -2.05, "optB88-vdW": -2.31, "RPBE": -1.7}, {"member": "RuAl(110)", "rev-vdW-DF2": -3.52, "r²SCAN+rVV10": -3.8, "optB88-vdW": -3.62, "RPBE": -3.11}, {"member": "W(110)", "rev-vdW-DF2": -3.16, "r²SCAN+rVV10": -3.44, "optB88-vdW": -3.28, "RPBE": -2.83}, {"member": "γ-TiAl(110)", "rev-vdW-DF2": -2.23, "r²SCAN+rVV10": -2.38, "optB88-vdW": -2.4, "RPBE": -1.86}], "agreement": {"margin": 0.05, "all methods but RPBE": {"on_each_member's_sign": {"agree": 18, "disagree": 0}, "on_each_pair's_order": {"agree": 140, "disagree": 1, "too_close_to_tell": 12}}, "all methods": {"on_each_member's_sign": {"agree": 18, "disagree": 0}, "on_each_pair's_order": {"agree": 140, "disagree": 5, "too_close_to_tell": 8}}, "r²SCAN+rVV10 against rev-vdW-DF2": {"on_each_member's_sign": {"agree": 18, "disagree": 0}, "on_each_pair's_order": {"agree": 142, "disagree": 0, "too_close_to_tell": 11}, "mean_difference": -0.202, "mean_absolute_difference_as_percent_of_the_mean_size": 7.4, "mean_absolute_difference_in_changes_between_members_as_percent_of_their_mean_size": 16.8}, "optB88-vdW against rev-vdW-DF2": {"on_each_member's_sign": {"agree": 18, "disagree": 0}, "on_each_pair's_order": {"agree": 140, "disagree": 0, "too_close_to_tell": 13}, "mean_difference": -0.142, "mean_absolute_difference_as_percent_of_the_mean_size": 5.0, "mean_absolute_difference_in_changes_between_members_as_percent_of_their_mean_size": 7.6}, "RPBE against rev-vdW-DF2": {"on_each_member's_sign": {"agree": 18, "disagree": 0}, "on_each_pair's_order": {"agree": 142, "disagree": 0, "too_close_to_tell": 11}, "mean_difference": 0.389, "mean_absolute_difference_as_percent_of_the_mean_size": 13.8, "mean_absolute_difference_in_changes_between_members_as_percent_of_their_mean_size": 11.6}}}]}